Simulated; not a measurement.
{"formula": "GaF3", "space_group": "R-3c", "property": "the band gap as a Kohn–Sham gap plus an explicit derivative discontinuity", "method": {"name": "the GLLB-SC potential, starting from the crystal as relaxed in r²SCAN", "program": "GPAW 26.7.0", "run_in": "GLLB-SC", "in_general": "Kuisma and colleagues' potential (2010) models exact exchange, and jumps when an electron is added. It runs self-consistently on the ground state's structure, in any antiferromagnetic order, without spin–orbit coupling. Against measured gaps (Tran and Blaha's list, 2017), at measured cells, ours err by 0.35 eV without bias for 29 common s–p semiconductors. They average 0.8 eV too high for 19 wide-gap insulators, and 0.9 too low for four copper(I) compounds. GPAW gives the levels and the discontinuity, and our own scripts find the band edges. Any check in JDFTx uses pseudopotentials from an atomic solver of our own, since it can't read GPAW's files."}, "structure": {"cell": {"a": 4.937, "c": 13.103}, "sites": [["Ga", "6b", 0, 0, 0], ["F", "18e", 0.3807, 0, 0.25]], "relaxed_in": "r²SCAN", "starting_structure": "a measured one from the Crystallography Open Database"}, "values": {"band_gap_in_GLLB-SC_in_eV": 9.19, "excess_of_the_least_direct_gap_over_the_band_gap_in_GLLB-SC_in_eV": 0.02}, "notes_on_the_results": {"notes": ["Band gap in GLLB-SC, by GPAW, on the structure that r²SCAN gave: 9.19 eV, indirect, from a point near k = (0.11, 0.11, 0) to Γ. At their nearest, the two edges' k-points lie 0.28 Å⁻¹ apart. The least direct gap is 9.20 eV, at Γ. Here k is in the reciprocal axes of the conventional cell.", "The Kohn–Sham levels lie 7.05 eV apart, and the derivative discontinuity raises the empty ones by 2.14 eV.", "Band gap in r²SCAN itself, by our DFT code in the ground state: 6.22 eV, indirect, from a point near k = (0.11, 0.11, 0) to Γ."]}, "run_times": {"this_calculation": ["GPAW, GLLB-SC ground state and band-edge search (8 atoms, 100 k-points): 41 s on 16 vCPUs (AMD EPYC)."]}}